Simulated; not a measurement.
{"formula": "Sr2MgOsO6", "space_group": "I4/m", "property": "optical response and colour of a metal", "method": {"name": "r²SCAN", "program": "dft", "known_error": "In our tests on 21 metals, its reflectance near 633 nm missed the measured one by 4 percentage points in the median, but by 19 to 28 in copper, TiN and AuAl₂, and in an earlier test by 38 in VN."}, "notes": ["The spectrum is that of independent particles, without local fields or spin–orbit coupling. The free electrons' damping isn't calculated, but taken as 0.1 eV. The transitions between bands are smeared by 0.1 eV, and their lifetimes, which would smooth peaks and dips, are left out.", "A reflectance is a flat surface's at normal incidence, and the colour is that of its mirror reflection in daylight. They and ε are means over polarisations. The film is free-standing and has that mean ε, and the sunlight is AM1.5G. The sphere is far smaller than the wavelength, and a value for a range is a mean over photon energy.", "These are the figures of the magnetic order that is given, and can change much with that order. The plasma energy and colour can be far off if the moments are false.", "The lowest plasmon is taken as the first energy at which ε₁ rises through zero with an ε₂ under 2, or under 5 if that zero is sharp. The strongest peak of energy loss can lie far higher.", "The remaining notes are on the crystal's structure and ground state.", "Without a U, r²SCAN can turn an insulating oxide or halide with moments into a metal.", "The magnetic orders were compared without spin–orbit coupling, which is strong on Os, and can change which is lowest.", "r²SCAN can give a metal moments that are too large, or that the real one lacks, and can choose the wrong order."], "caution": "The crystal's structure or ground state is in some doubt; see the notes after the results.", "values": {"unscreened_plasma_energy_of_free_electrons_eV": 1.92, "polarisation_of_plasmon_and_onset": "none, as they are those of the mean ε", "lowest_plasmon_eV": 0.95, "interband_onset_eV": null, "width_of_clear_window_above_plasmon_eV": 1.54, "reflectance_percent": {"450 nm": 26, "550 nm": 19, "633 nm": 15, "650 nm": 15}, "permittivity_at_633_nm": {"ε1": 5.2, "ε2": 0.11}, "interband_ε2": {"0.5 eV": 2.2, "0.75 eV": 0.42, "1 eV": 0.07, "1.25 eV": 0.0, "1.5 eV": 0.0, "2 eV": 0.09, "3 eV": 5.8, "5 eV": 1.1}, "colour_CIELAB": {"L*": 50, "a*": 0, "b*": -13, "C*": 13}, "sunlight_absorbed_by_an_opaque_piece_percent": 79, "daylight_through_a_10_nm_film_percent": 87, "width_of_hyperbolic_range_eV": 0.0, "absorption_of_a_small_sphere_in_water_um2_per_um3": {"400 to 700 nm": 3.8, "700 to 1350 nm": 1.1}, "mean_interband_ε2_from_800_to_2500_nm": 0.32}, "structure": {"cell": {"a": 5.548, "c": 7.934}, "sites": [["Sr", "4d", 0, 0.5, 0.25], ["Mg", "2a", 0, 0, 0], ["Os", "2b", 0, 0, 0.5], ["O", "4e", 0, 0, 0.258], ["O", "8h", 0.2286, 0.2873, 0]], "relaxed_in": "r²SCAN", "starting_structure": "a calculated one from the Materials Project"}, "ground_state": {"method": "r²SCAN", "program": "dft", "energy_above_hull_meV_per_atom": 0, "magnetic_order": "ferromagnetic"}, "notes_on_the_results": {"notes": ["With the transitions between bands, the lowest plasmon lies at 0.95 eV, where the mean ε₁ rises through zero and ε₂, with the free electrons' part, is 0.52. By axis, the lowest plasmons are: 0.95 eV across c and 0.96 eV along c.", "Up to 8 eV, the mean ε₂ of the transitions between bands has a local peak of 7.5 at 3.3 eV. It is already over 1 at 0.3 eV, the lowest energy that is looked at, so no onset is given. But it falls under 1 higher up. Counting only energies below 5 eV, it stays there longest from 0.62 eV, and that stretch ends at 2.49 eV. It stays under 1 from the plasmon up to 2.49 eV, which is a clear window of 1.54 eV.", "Between 0.5 and 5 eV, a small sphere of it in water absorbs with its most prominent peak at 0.75 eV, where its cross-section for each volume is 63 μm² per μm³ and ε is −3.4 + 1.3i. The sphere's plasmon needs ε₁ near −3.5 and a small ε₂.", "The remaining notes are on the crystal's structure and ground state.", "The Os ions lie on a symmetry axis and, by a rough count from the net moment, may have their d level partly filled. Uniform strains that split it led to no clearly lower state, but no run started from a Jahn–Teller distortion that alternates from ion to ion. So r²SCAN could have missed a gap that needs such a distortion, or an order of the orbitals or charges."]}, "run_times": {"this_property": ["r²SCAN single point with independent-particle optics (10 atoms, 1,024 k-points, 55 empty bands, spin-polarised): 11 min on 16 vCPUs (AMD EPYC)."]}}